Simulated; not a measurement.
{"film": "amorphous In–Ga oxide (In:Ga = 1:5)", "defect": "an oxygen vacancy", "method": "Plane-wave PAW DFT in VASP 6.6.1, with the potentials In_d, Ga_d_GW, Zn, O and H, at 450 eV, in a periodic amorphous cell of about 72 metal atoms, made self-consistent at the one k-point (¼, ¼, ¼). Each run begins with a rough one in PBEsol, which in a charged cell gives a BRMIX warning, as it starts from neutral atoms. Every run is a single point at a structure that r²SCAN relaxed in our DFT code, in a cell that a learned potential had quenched. A defect's structure is a minimum from a search about one site. It needn't be the lowest there, nor its charge the stable one. The cell has one defect for about 100 O, and a uniform background cancels any charge. Its O are matched to the perfect film's by the least movement, which also names any vacant site, and a distance from the defect is from the nearest of that site and its H. r²SCAN and LAK are meta-GGAs, and HSE06 is a screened hybrid. A quadrupole coupling, as NMR sees it, is C_Q = eQV_zz/h, where V_zz is the largest principal value in size of the electric field gradient at the nucleus, with the atoms at rest and no spin. η is that tensor's asymmetry, from 0 to 1, and near 1 the sign of C_Q means little. Q is 2.85783 for ²H, −25.58 for ¹⁷O, 772 for ¹¹⁵In, 107 for ⁷¹Ga and 122 for ⁶⁷Zn, in mb (Pyykkö, Mol. Phys. 116, 1328, 2018), the last good to 8%. The cores are frozen, so their polarisation is left out. The atoms described are any H, any hydroxyl's O, the nearest metal to any H on metal and, where electrons are trapped, the nearby metal or pair of metals whose spheres gain most s electrons in r²SCAN. Beside an H, those must also match the metals that hold the electrons in our DFT code. If that leaves no O or no metal, the most changed one is added, which is that within 4 Å whose 1s level the defect moves most, up or down. In, Ga and Zn count as bonded to O within 2.65, 2.35 and 2.5 Å, and to H within 2.45, 2.2 and 2.25, and H to O within 1.3.", "film's_making": "The film is modelled by 8 cubic, periodic and stoichiometric cells of 180 atoms, with no surface and no hydrogen of their own. A learned potential cooled each from a melt, at 10 K/ps from 1,900 to 700 K, at no pressure. r²SCAN relaxed the cells to zero pressure, though a cube keeps a shear stress of about 1 GPa, and aged them: it put a vacancy (neutral, and +2) or a proton at each O, or a hydride beside each metal atom, relaxed, undid that and relaxed again, and kept any form that was over 0.04 eV lower with no O–O or metal–metal bond. A wider search can still find lower ones. A sputtered or ALD film isn't made so, and its structure may differ.", "known_errors": "Against PySCF's r²SCAN with all electrons in 11 small molecules, the gradients at In, Ga and Zn were on average 10 to 12% too small with the usual potentials, and 2 to 4% with semicore ones, which free the next s and p shells. With either they were about 4% too small at O, and 3% too large at H. In four cells of amorphous InGaZnO₄, semicore potentials raised In's by 10%, Ga's by 9% and Zn's by 4%. No value here is corrected for that. In five defects' cells with the usual potentials, a cutoff of 600 eV or four k-points moved an element's in r²SCAN by under 1% on average. No larger cell was tried, and no second code has repeated a film.", "lab_check": "Against seven measured couplings of Zn, Ga and O in crystalline oxides and hydroxides, r²SCAN's median miss was 20%, which misses our bar of 15%, LAK's 20% and HSE06's 18%. r²SCAN's were 20 to 26% too small at three Ga, 43% at the one Zn, and up to 17% too large at three O. With semicore potentials, which we tried afterwards, its median miss was 18%. We found none at In or H, or in a film.", "series": "Quadrupole couplings: oxygen vacancies in amorphous In–Ga oxide (In:Ga = 1:5)", "cell": {"name": "cell 1, site 81", "atoms_with_no_defect": "In12 Ga60 O108", "side_Å": 12.97, "film's_density_g/cm³": 5.5}, "charge": "0", "metals_about_the_vacant_site_in_the_perfect_film": "InGa3", "atoms_within_4_Å_of_the_defect_or_described_below,_by_their_numbers_in_this_cell,_xyz_in_Å": "the vacant site: 0.00 0.00 0.00; Ga 23: 0.39 0.63 1.05; In 6: 1.53 -1.42 -0.52; O 133: -1.31 1.39 1.28; Ga 60: 0.48 1.47 -1.81; O 177: 0.67 2.31 -0.12; O 161: -0.58 -2.63 -0.16; O 78: 1.95 0.38 -1.85; O 175: -0.81 0.43 -2.72; Ga 45: -2.27 -1.91 0.11; O 104: 0.75 0.19 2.87; O 118: -2.69 -0.84 -1.44; O 101: -2.44 -1.20 1.80; In 7: -1.44 3.16 0.22; O 166: 2.02 -2.63 1.14; Ga 69: -2.75 0.64 2.28; Ga 54: -0.40 -1.18 3.44; Ga 63: -2.65 0.96 -2.35; O 171: -1.89 2.65 -1.78; Ga 61: -0.59 -1.10 -3.74; O 90: 3.48 -0.43 1.88", "nuclei": [{"nucleus": "¹⁷O of atom 101", "is": "the most changed O within 4 Å", "neighbours_(and_how_many_O_each_metal_has)": "Ga at 1.84 Å (4 O), Ga at 1.93 Å (6 O), Ga at 1.93 Å (5 O)", "from_the_defect_Å": 3.26, "in_the_perfect_film": "Ga at 1.88 Å (4 O), Ga at 1.98 Å (6 O), Ga at 2.00 Å (5 O), Ga at 2.30 Å (5 O)", "moved_from_there_Å": 0.31, "in_the_perfect_film_in_r²SCAN": {"C_Q_MHz": -4.06, "η": 0.45}, "C_Q_MHz": {"r²SCAN": -4.41, "LAK": -4.25, "HSE06": -4.52}, "η": {"r²SCAN": 0.94, "LAK": 0.92, "HSE06": 0.95}}, {"nucleus": "⁷¹Ga of atom 23", "is": "a metal with a share of the trapped electrons", "neighbours": "O at 1.88, 1.91 and 2.07 Å; nearest metal In at 2.81 Å", "from_the_defect_Å": 1.28, "in_the_perfect_film": "O at 1.85, 1.85, 1.94, 2.06 and 2.07 Å; nearest metal Ga at 3.07 Å", "moved_from_there_Å": 0.84, "s_electrons_gained_in_r²SCAN": 0.16, "in_the_perfect_film_in_r²SCAN": {"C_Q_MHz": -21.8, "η": 0.87}, "C_Q_MHz": {"r²SCAN": 33.9, "LAK": 34.6, "HSE06": 34.7}, "η": {"r²SCAN": 0.55, "LAK": 0.6, "HSE06": 0.56}}, {"nucleus": "¹¹⁵In of atom 6", "is": "a metal with a share of the trapped electrons", "neighbours": "O at 2.11, 2.17, 2.28, 2.28 and 2.46 Å; nearest metal Ga at 2.81 Å", "from_the_defect_Å": 2.15, "in_the_perfect_film": "O at 2.08, 2.11, 2.18, 2.19, 2.33 and 2.35 Å; nearest metal Ga at 3.11 Å", "moved_from_there_Å": 0.22, "s_electrons_gained_in_r²SCAN": 0.08, "in_the_perfect_film_in_r²SCAN": {"C_Q_MHz": 162, "η": 0.67}, "C_Q_MHz": {"r²SCAN": 251, "LAK": 256, "HSE06": 266}, "η": {"r²SCAN": 0.47, "LAK": 0.55, "HSE06": 0.51}}], "other_atoms_within_4_Å": {"columns": "the atom (and its neighbours), its distance from the defect in Å, C_Q in MHz in the perfect film in r²SCAN, the same here in r²SCAN, LAK and HSE06, and η here in r²SCAN", "rows": ["O 133 (InGa2) 2.30 5.15 4.93 4.49 5.25 0.57", "Ga 60 (4 O, was 5 O) 2.38 12.2 20.3 20.3 20.7 0.27", "O 177 (In2Ga2) 2.41 -1.52 -2.22 -2.16 -2.36 0.48", "O 161 (In2Ga2) 2.69 -3.20 -3.58 -3.41 -3.73 0.49", "O 78 (InGa2) 2.72 3.76 3.84 3.52 4.00 0.46", "O 175 (Ga3) 2.87 5.77 5.80 5.44 6.02 0.51", "Ga 45 (4 O) 2.97 12.3 13.4 13.4 13.7 0.75", "O 104 (InGa2) 2.98 -3.43 4.58 4.35 4.67 0.17", "O 118 (Ga3) 3.16 6.73 6.67 6.40 6.80 0.53", "In 7 (5 O) 3.48 -129 -191 -188 -204 0.23", "O 166 (In2Ga) 3.50 4.91 4.51 4.09 4.80 0.52", "Ga 69 (6 O) 3.63 11.7 -10.6 -10.7 -11.0 0.70", "Ga 54 (4 O, was 5 O) 3.66 -26.8 -25.9 -26.2 -27.0 0.42", "Ga 63 (5 O) 3.67 -16.4 -19.9 -20.0 -20.5 0.48", "O 171 (InGa2) 3.71 5.99 5.95 5.68 6.08 0.19", "Ga 61 (4 O) 3.94 26.3 23.1 23.1 24.1 0.32", "O 90 (InGa2) 3.98 5.18 5.43 5.10 5.63 0.32"]}, "run_times": ["r²SCAN ground state, with core levels and field gradients, in VASP, 2 runs (179 to 180 atoms): 590 to 888 s each on 16 vCPUs (Intel Xeon).", "LAK ground state, with core levels and field gradients, in VASP (179 atoms): 873 s on 16 vCPUs (AMD EPYC).", "HSE06 ground state, with core levels and field gradients, in VASP (179 atoms): 2,944 s on 16 vCPUs (Intel Xeon)."]}